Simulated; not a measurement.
{"material": "amorphous Si₁₁Sb₇Te₅₅Se₂₇", "family": "selector and phase-change alloys", "design": {"base": "Te", "second": "Si", "second_percent": 11, "third": "Se", "third_percent": 27, "fourth": "Sb", "fourth_percent": 7}, "nominal_atomic_percent": {"Sb": 7.0, "Se": 27.0, "Si": 11.0, "Te": 55.0}, "method": "One cell of this glass, which learned potentials quenched from the melt and DFT then relaxed. One cell's values scatter about the glass's. The melts were cooled under a load, which was chosen to bring six trial glasses near their measured densities. So fast a quench leaves more disorder than a real glass has, and the composition may really crystallise or unmix. The cells were relaxed in r²SCAN+rVV10 at one k-point, without spin, first by VASP and then more tightly by our DFT code, which moved this cell's atoms by up to 0.65 Å. The density, the neighbours, the spectrum and HSE06's levels are our DFT code's, of the cells as it left them. The moduli, the formation energy and any dielectric constant are VASP's, of the cells as VASP had left them. A cell counts as relaxed if no force is over 0.15 eV/Å. A learned potential proposes how the ions follow a strain or a field, and directions in which it slides are pinned. That can leave one cell's modulus a fifth too high. The moduli are Voigt's averages, an upper bound. Neighbours are counted within 0.4 Å of the sum of their covalent radii but not across four-membered rings, and their means are over the atoms. The mean bond length averages each kind of bond's median. The formation energy is from the elements' crystals and molecules, whose runs had their own cutoff and k-meshes, with no correction. The electrons' responses are plain r²SCAN's. The spectrum is our DFT code's, of independent electrons on a 2×2×2 mesh, with the empty bands raised by HSE06's shift. Tauc's line is fitted where α is 100,000 to 400,000 per cm. The index is at 1550 nm, from that spectrum alone. The index leaves out the defects' absorption, below the Tauc gap or under 0.25 eV in r²SCAN. From that cut up to the foot of the range of Tauc's fit, or to 0.2 eV above the cut if that is higher, ε₂ is capped by a curve of Tauc's form, (1 − cut/E)², which is scaled to meet the spectrum there, so that ε₂ falls to zero with no step. That shape is a choice. The cut, and the share of ε₂ that the cap keeps, are the whole glass's. A nearly gapless cell's index can be a fifth from the others'. The gap between a cell's HSE06 levels is left out where its gap at Γ in r²SCAN+rVV10 is under 0.25 eV, as such a cell may have a lower state with spin.", "check_against_measurements": {"summary": "Against measurements on chalcogenide films and glasses, this method's mean error, and its root-mean-square error in a change, were: density 3% low and 4% (32 cases, and 1 with no value); Young's modulus 14% low and 20% (32 cases); index 7% high and 11% (18 cases); dielectric constant κ 4% high and 24% (8 cases, and 2 with no value); Tauc gap 22% low and 29% (27 cases). Over amorphous materials of all sorts, they were 1% high and 2% for 50 bond lengths, and 1% high and 13% for 53 coordination numbers. Between like materials the Tauc gap did no better than predicting no change. There were too few cases to judge dielectric constant κ. No formation energy or thermal conductivity was compared. The check didn't have the cap on the spectrum, or our DFT code's relaxation, spectra and levels, so the errors with those are untested.", "properties": {"density": {"bar": "met", "least_change_taken_as_resolved": "10%"}, "Young's modulus": {"bar": "missed, with an error in a change of 20%, against a bar of 13% and 44% for predicting no change", "least_change_taken_as_resolved": "22%"}, "refractive index": {"bar": "missed, with an error in a change of 11%, against a bar of 3.5% and 22% for predicting no change", "least_change_taken_as_resolved": "13%"}, "mean bond length": {"bar": "missed, with an error in a change of 2.7% among films, against a bar of 2% and 22% for predicting no change", "least_change_taken_as_resolved": "4%"}, "mean coordination number": {"bar": "missed, with an error in a change of 13% (15% among films), against a bar of 10% and 69% for predicting no change", "least_change_taken_as_resolved": "17%"}}, "failed": {"Tauc gap, between like materials": "an error in a change of 29%, against a bar of 9% and 24% for predicting no change"}}, "caution": "Some of these results are doubtful; see the notes after them.", "atoms_in_the_cell": {"Sb": 8, "Se": 27, "Si": 11, "Te": 56}, "density_g_per_cm3": 4.98, "youngs_modulus_gpa": null, "mean_coordination": 2.412, "mean_bond_length_angstrom": 2.614, "formation_energy_ev_per_atom": -0.069, "refractive_index": 3.411, "tauc_gap_ev": 1.027, "bulk_modulus_gpa": null, "shear_modulus_gpa": null, "hse06_gap_between_levels_at_gamma_ev": null, "failures": ["It gave no response to a field. As VASP had left it, its gap in r²SCAN is under 0.25 eV, which is too narrow for a finite field."], "structure_from_the_learned_potential": {"cubic_cell_side_angstrom": 15.194, "positions_angstrom": {"Sb": [[14.607, 6.547, 4.203], [13.332, 6.306, 0.789], [1.926, 13.157, 12.784], [8.887, 14.852, 12.857], [7.026, 4.433, 5.607], [7.639, 2.466, 9.416], [8.915, 10.018, 3.284], [0.676, 12.874, 8.75]], "Se": [[3.25, 4.011, 10.274], [2.245, 3.202, 4.321], [13.226, 8.141, 2.598], [3.26, 10.03, 1.783], [0.412, 15.09, 5.062], [8.099, 10.607, 12.385], [1.837, 6.913, 3.074], [14.269, 4.593, 2.503], [5.139, 2.995, 6.743], [6.603, 9.263, 0.164], [0.31, 10.294, 4.07], [12.987, 14.498, 2.32], [5.94, 3.494, 3.267], [5.476, 7.062, 2.624], [7.19, 13.299, 10.025], [2.152, 0.834, 8.935], [4.99, 0.595, 10.962], [9.666, 10.444, 8.948], [6.007, 10.595, 7.783], [4.144, 0.285, 4.106], [8.281, 12.772, 6.31], [6.388, 10.599, 3.676], [5.184, 14.485, 7.338], [9.268, 7.629, 2.178], [2.109, 12.903, 6.338], [7.358, 5.367, 0.015], [3.342, 9.501, 5.542]], "Si": [[3.953, 14.635, 9.271], [6.603, 12.799, 7.882], [1.482, 10.774, 6.005], [3.033, 1.827, 10.847], [1.99, 0.985, 3.795], [4.425, 2.519, 4.601], [2.2, 9.075, 3.613], [5.388, 9.286, 2.103], [8.854, 11.808, 10.613], [7.243, 7.281, 1.16], [8.221, 10.636, 7.159]], "Te": [[0.129, 7.06, 12.352], [5.244, 4.791, 11.744], [5.499, 6.489, 8.699], [9.63, 12.439, 0.395], [4.679, 1.439, 14.558], [4.278, 6.563, 13.539], [4.594, 9.005, 11.803], [11.596, 3.838, 7.111], [9.205, 2.341, 11.822], [13.266, 3.773, 12.754], [11.502, 12.721, 3.512], [7.338, 1.403, 0.221], [1.636, 6.309, 7.214], [12.724, 7.902, 7.242], [3.749, 4.222, 0.355], [9.227, 8.81, 5.826], [7.371, 14.447, 1.989], [14.316, 3.392, 6.477], [14.466, 6.252, 8.612], [10.8, 15.128, 14.947], [11.97, 12.95, 8.079], [5.19, 13.819, 13.647], [1.222, 0.965, 1.386], [0.266, 10.142, 8.146], [5.549, 6.886, 5.948], [5.216, 12.936, 1.006], [14.498, 13.129, 11.664], [9.945, 4.367, 0.208], [0.799, 6.983, 15.062], [8.604, 4.88, 8.432], [3.077, 7.814, 9.187], [14.576, 9.728, 12.289], [1.309, 4.07, 14.187], [10.029, 1.198, 3.615], [3.218, 12.334, 10.037], [10.804, 6.573, 10.42], [11.893, 1.462, 9.735], [13.996, 1.761, 4.26], [1.775, 1.375, 12.995], [13.698, 13.818, 15.107], [12.951, 11.864, 5.742], [13.351, 0.178, 7.785], [11.588, 9.003, 11.632], [11.548, 6.015, 5.456], [1.272, 13.442, 0.685], [12.426, 2.689, 15.145], [13.957, 1.253, 11.678], [7.166, 8.593, 11.021], [1.85, 10.46, 13.575], [10.759, 13.214, 11.381], [7.979, 1.243, 5.454], [10.681, 8.4, 14.193], [10.076, 3.909, 3.056], [11.852, 10.815, 15.014], [9.225, 5.859, 12.597], [9.246, 0.7, 7.895]]}}, "structure_relaxed_by_dft": {"cubic_cell_side_angstrom": 15.214, "positions_angstrom": {"Sb": [[14.334, 6.935, 4.153], [13.009, 6.333, 0.801], [1.987, 12.914, 12.458], [8.957, 14.976, 13.113], [7.149, 4.591, 5.642], [7.855, 2.186, 9.628], [8.651, 9.824, 2.766], [0.748, 12.921, 8.493]], "Se": [[2.996, 4.02, 10.243], [2.313, 3.393, 4.31], [13.014, 8.375, 2.414], [3.208, 9.953, 1.591], [0.517, 0.008, 5.045], [7.991, 10.619, 12.169], [1.524, 6.96, 2.979], [13.945, 4.819, 2.707], [5.201, 3.24, 6.789], [6.769, 9.052, 0.306], [0.347, 10.45, 3.955], [12.99, 14.168, 2.486], [6.052, 3.666, 3.341], [5.152, 6.898, 2.518], [7.347, 13.491, 9.955], [2.133, 0.808, 8.836], [4.938, 0.673, 10.933], [9.853, 10.63, 8.852], [6.292, 10.714, 7.622], [4.238, 0.488, 4.189], [8.404, 13.085, 6.259], [6.292, 10.297, 3.772], [5.253, 14.599, 7.304], [8.907, 7.211, 2.69], [2.407, 12.808, 6.183], [7.31, 5.1, 0.078], [3.311, 9.273, 5.395]], "Si": [[3.992, 14.732, 9.207], [6.746, 12.972, 7.834], [1.616, 10.754, 5.881], [2.94, 1.829, 10.768], [2.082, 1.161, 3.832], [4.495, 2.719, 4.671], [2.109, 9.076, 3.451], [5.28, 9.129, 2.078], [8.923, 11.901, 10.58], [7.11, 6.944, 1.31], [8.519, 10.93, 6.997]], "Te": [[0.013, 6.932, 12.244], [5.119, 4.836, 11.549], [5.418, 6.554, 8.706], [9.617, 12.623, 0.573], [4.812, 1.224, 14.494], [4.206, 6.419, 13.558], [4.376, 9.237, 11.814], [11.691, 3.773, 6.828], [9.398, 2.395, 11.985], [13.184, 3.592, 12.903], [11.606, 12.429, 3.808], [7.37, 1.342, 0.391], [1.483, 6.773, 7.073], [12.557, 7.6, 8.217], [3.658, 4.237, 0.16], [9.908, 9.648, 5.373], [7.317, 14.443, 2.191], [14.394, 3.573, 6.169], [14.642, 5.896, 8.702], [10.949, 15.015, 15.118], [12.201, 13.168, 8.199], [5.347, 13.752, 13.704], [1.48, 0.979, 1.388], [0.365, 10.157, 8.024], [6.181, 7.24, 6.099], [5.292, 12.87, 1.059], [14.663, 13.099, 11.285], [9.926, 4.083, 0.42], [0.451, 6.835, 14.966], [8.504, 4.704, 8.64], [3.032, 8.041, 9.145], [14.295, 9.517, 11.979], [1.198, 3.928, 14.073], [10.003, 1.056, 3.696], [3.299, 12.363, 9.866], [10.174, 6.444, 10.478], [12.046, 1.674, 9.857], [14.066, 1.73, 4.121], [1.839, 1.277, 12.983], [14.266, 13.069, 0.554], [13.253, 11.91, 6.002], [13.494, 0.438, 7.815], [11.415, 8.868, 11.633], [11.268, 6.347, 6.038], [1.702, 13.458, 1.285], [12.607, 2.701, 0.196], [13.982, 1.058, 11.869], [6.968, 8.678, 10.565], [1.823, 10.16, 13.028], [10.776, 13.252, 11.557], [8.157, 1.37, 5.674], [10.668, 8.451, 14.277], [10.244, 3.773, 3.118], [11.72, 10.744, 0.067], [7.971, 6.661, 12.219], [9.72, 0.728, 8.013]]}}, "structure_as_vasp_had_left_it": {"cubic_cell_side_angstrom": 15.196, "positions_angstrom": {"Sb": [[14.47, 6.749, 4.194], [13.036, 6.273, 0.862], [2.054, 12.962, 12.619], [8.975, 15.071, 13.129], [6.985, 4.513, 5.53], [7.971, 2.272, 9.522], [8.735, 9.96, 2.987], [0.779, 12.948, 8.655]], "Se": [[2.945, 4.071, 10.21], [2.197, 3.289, 4.265], [13.098, 8.266, 2.536], [3.204, 9.986, 1.655], [0.449, 15.086, 5.031], [7.889, 10.62, 12.168], [1.693, 6.967, 3.038], [14.118, 4.692, 2.633], [5.097, 3.11, 6.724], [6.75, 9.23, 0.276], [0.32, 10.41, 4.047], [13.008, 13.945, 2.464], [5.898, 3.609, 3.254], [5.289, 6.983, 2.505], [7.421, 13.575, 9.955], [2.15, 0.814, 8.812], [5.006, 0.818, 10.841], [9.831, 10.619, 8.933], [6.224, 10.738, 7.779], [4.131, 0.391, 4.093], [8.399, 12.975, 6.262], [6.269, 10.399, 3.794], [5.276, 14.583, 7.278], [9.096, 7.384, 2.438], [2.312, 12.876, 6.28], [7.314, 5.256, 0.002], [3.339, 9.445, 5.476]], "Si": [[4.04, 14.757, 9.197], [6.758, 12.973, 7.872], [1.563, 10.8, 5.968], [2.952, 1.874, 10.727], [1.963, 1.06, 3.776], [4.378, 2.616, 4.606], [2.148, 9.106, 3.546], [5.318, 9.235, 2.088], [8.902, 11.912, 10.635], [7.192, 7.135, 1.22], [8.446, 10.856, 7.107]], "Te": [[0.078, 6.983, 12.234], [5.07, 4.807, 11.543], [5.411, 6.524, 8.642], [9.49, 12.676, 0.577], [4.762, 1.364, 14.423], [4.215, 6.439, 13.53], [4.358, 9.191, 11.833], [11.699, 3.764, 6.92], [9.508, 2.473, 11.901], [13.171, 3.646, 12.857], [11.541, 12.394, 3.872], [7.352, 1.464, 0.363], [1.571, 6.514, 7.107], [12.663, 7.82, 7.619], [3.651, 4.247, 0.209], [9.518, 9.185, 5.638], [7.272, 14.538, 2.138], [14.4, 3.437, 6.26], [14.514, 6.084, 8.642], [10.979, 15.028, 15.139], [12.104, 13.029, 8.306], [5.36, 13.844, 13.598], [1.287, 0.906, 1.34], [0.361, 10.178, 8.139], [5.787, 7.072, 5.913], [5.249, 12.956, 0.978], [14.664, 13.146, 11.459], [9.862, 4.236, 0.354], [0.483, 6.823, 14.962], [8.624, 4.771, 8.422], [3.01, 7.972, 9.121], [14.259, 9.548, 12.034], [1.188, 3.963, 14.079], [9.963, 1.154, 3.587], [3.377, 12.415, 9.983], [10.293, 6.453, 10.235], [12.129, 1.587, 9.823], [13.958, 1.643, 4.195], [1.913, 1.296, 12.964], [14.254, 12.648, 0.632], [13.103, 11.736, 6.087], [13.571, 0.209, 7.864], [11.443, 8.897, 11.646], [11.432, 6.158, 5.667], [1.707, 13.385, 1.205], [12.521, 2.708, 0.134], [14.008, 1.023, 11.916], [6.988, 8.647, 10.539], [1.883, 10.162, 13.052], [10.768, 13.203, 11.667], [8.134, 1.292, 5.6], [10.622, 8.356, 14.258], [10.106, 3.906, 3.072], [11.494, 10.63, 0.283], [8.155, 6.58, 12.014], [9.771, 0.719, 7.916]]}}, "notes_on_the_results": {"known_limit": "A later test found that the cells of amorphous Si₁₁Sb₇Te₅₅Se₂₇ have partly unmixed. On average, Te is 80% of the atoms in a cell's richer half and 33% in the other, where a random mix would give about 63% and 47%. The means over the cells may therefore depend on their size, and needn't be a uniform film's.", "why_null": "Values of hse06_gap_between_levels_at_gamma_ev that aren't known to be sound are left out. Values of youngs_modulus_gpa, bulk_modulus_gpa and shear_modulus_gpa that aren't known to be sound are left out."}, "run_times": ["melt and quench on a learned NEP in LAMMPS, and an anneal on PET-MAD-S 1.6, 6 runs (98 to 102 atoms): 810 to 1,083 s each on 4 vCPUs (AMD EPYC).", "r²SCAN+rVV10 relaxation in our DFT code, 6 runs (98 to 102 atoms): 87 to 563 s each on 8 vCPUs (AMD EPYC).", "r²SCAN optical spectrum and HSE06 levels in our DFT code, 6 runs (98 to 102 atoms): 124 to 269 s each on 16 vCPUs (AMD EPYC)."]}